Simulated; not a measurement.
{"material": "amorphous SiO₂/largely crystalline HfO₂ with an oxide layer of 50% Dy and 50% Po", "family": "dipole layers between amorphous silica and largely crystalline hafnia", "design": {"dopant": "Dy", "codopant": "Po", "share": 50}, "added_cations_1e14_per_cm2": {"Dy": 3.63, "Po": 3.63}, "method": "Learned potentials made this structure. NEP89 quenched the two films, and PET-MAD relaxed them, and then, with every mass set to 25 u, melted the middle of the stack at 5000 K, held it at 3200 K for 4.5 ps, cooled it to 1400 K in 9 ps and then to 100 K, and relaxed it. r²SCAN in our DFT code at 500 eV (PAW, Γ point, dipole correction) then relaxed it for up to 12 steps, towards 0.12 eV/Å. Atoms tagged 0 stayed where the potentials put them, and those tagged 2 moved as one body. The undoped stacks' and crystalline oxides' values were calculated beforehand in our DFT code, with the same PAW files. A threshold shift is the vacuum step of a blank, which is the same stack with a layer of HfO₂, less this stack's. The learned potential is poor for open 4f shells, so it melted Y in place of Dy, and only the DFT relaxation tells the two apart. There Dy is trivalent, with its 4f electrons held in the core, so their levels are left out of the gap.", "check_against_measurements": "This method missed its check: for six elements, differences between mean shifts were 0.32 V off, where 0.25 was allowed and predicting no change gives 0.44. That supports a large change's direction, and not its size. The other quantities are unchecked. Measured with Dy alone, in other stacks: about −0.25 V from a 1 nm cap, of which an unknown share reached the interface (Van Elshocht et al., Journal of Vacuum Science and Technology B 27, 209, 2009). No measured shift was compared for Po.", "limits": "There is no silicon channel, gate metal or fixed charge, and the layer was put at the interface by hand. The potentials have no explicit long-range electrostatics. PET-MAD's energies favour large dipoles more than r²SCAN's do, so it probably exaggerates differences between layers. The slab's free faces can set its gap. The melt's height is fixed by an assumed volume for each oxide, which the added thickness mostly repeats.", "note": "This is one small glass. Its step scatters from glass to glass by 0.6 to 1.2 V, depending on the layer, so only the mean of many is a prediction. A state's shares are as our DFT code divides it among the atoms, and another division would give other shares.", "caution": "Some of these results are doubtful; see the notes after them.", "zero_of_the_shifts": "The blank only adds HfO₂ to HfO₂, which should shift nothing, yet its vacuum step lies 0.26 ± 0.05 V from that of the stack with no layer, for an unknown cause. So the zero of these shifts is unsure by about that much, and those from the blank were mostly more negative than the measured ones.", "threshold_shift_of_all_cells_V": {"mean": -0.681, "standard_error": 0.073, "cells": 126, "mean_from_the_stack_with_no_layer": -0.402}, "r2SCAN": {"vacuum_step_hafnia_less_silica_eV": -0.855, "slab_gap_eV": 2.924, "highest_filled_state_shares": {"O": 0.95, "Si": 0.0, "Hf": 0.04, "Po": 0.0, "Dy": 0.0}, "lowest_empty_state_shares": {"O": 0.49, "Si": 0.01, "Hf": 0.01, "Po": 0.48, "Dy": 0.01}, "threshold_shift_V": -1.003, "largest_force_left_eV_per_angstrom": 0.514, "dopants": {"Dy": {"effective_coordination_number": 5.24, "oxygen_bond_angstrom": 2.264, "share_of_its_oxygens_on_Si": 0.37, "share_of_its_oxygens_on_Hf": 0.58}, "Po": {"effective_coordination_number": 3.53, "oxygen_bond_angstrom": 2.069, "share_of_its_oxygens_on_Si": 0.33, "share_of_its_oxygens_on_Hf": 0.42}}, "Si_O_Si_bridges": 41, "oxygens_on_one_Si": 14, "O_O_bonds": 0}, "structure_from_the_learned_potentials": {"cell_angstrom": [10.5, 10.5, 30.0], "elements": "O O Si O Si O O O O O Si Si O O O O O O O Si O O Si O O O O O Si O O O O Si O Si O Si O O Si O O O Si O O O Si O Si Si Si Si Si O O O O O O O O O Si Si Si Si O Si O Si Hf O O O Hf Hf O O O O O O Hf Hf O O O O O O O O O O O O O O O Hf Hf O O Hf Hf O O Hf Hf O O O Hf O O Hf Hf Hf O Hf O O O O O Hf O O Hf Hf O Hf O O O O Hf Hf O O Hf Hf O Po O O O O O Po Dy Po Po O O O O Dy O O O Dy O Dy", "tags": "0001001101111000001110110011010100000101011001001011111111001111100000001122122121212221211112212222221121111222212211221121211222112111121211121111111111111111111111", "positions_angstrom": [[3.497, 2.172, 6.58], [4.709, 10.22, 8.907], [0.591, 2.062, 8.942], [7.429, 2.563, 9.598], [2.102, 1.363, 6.59], [1.678, 7.81, 5.482], [0.801, 2.25, 10.508], [3.872, 10.226, 12.758], [9.574, 1.588, 8.598], [8.466, 0.488, 10.89], [6.993, 4.033, 10.072], [9.658, 5.09, 11.706], [1.514, 3.497, 15.742], [1.025, 2.388, 5.925], [9.637, 4.157, 6.673], [4.038, 8.484, 6.134], [7.383, 0.137, 8.549], [5.687, 0.768, 6.74], [4.81, 8.569, 10.969], [2.159, 2.535, 16.885], [10.39, 6.022, 10.548], [10.448, 8.305, 9.215], [4.456, 1.022, 9.829], [8.286, 4.538, 10.978], [1.365, 6.654, 7.863], [8.922, 6.267, 8.294], [8.554, 7.743, 10.775], [2.352, 7.87, 10.141], [2.509, 8.99, 6.24], [8.094, 1.279, 13.446], [2.26, 10.498, 5.715], [3.024, 0.857, 10.552], [4.19, 7.248, 8.511], [8.236, 1.189, 9.417], [9.948, 6.637, 5.948], [6.011, 10.142, 7.882], [7.526, 5.428, 6.254], [3.945, 7.495, 10.104], [5.747, 3.474, 6.655], [9.481, 8.752, 15.699], [4.978, 2.168, 7.195], [9.425, 5.972, 13.031], [0.347, 4.014, 12.269], [4.911, 2.234, 8.838], [9.001, 5.64, 6.802], [9.102, 9.566, 13.177], [5.216, 6.1, 6.615], [1.629, 1.094, 8.139], [1.551, 3.017, 11.724], [0.963, 3.523, 8.302], [4.332, 4.709, 11.605], [9.402, 7.074, 9.63], [5.202, 9.892, 11.848], [2.476, 0.35, 12.053], [10.223, 8.097, 16.953], [5.662, 3.978, 11.006], [2.937, 3.834, 11.428], [1.989, 1.794, 12.731], [6.573, 4.87, 8.708], [2.074, 9.091, 7.793], [7.36, 6.831, 16.716], [5.519, 0.782, 11.031], [6.619, 9.683, 12.58], [1.337, 9.764, 12.047], [8.009, 0.053, 12.386], [6.244, 4.941, 7.101], [4.938, 7.596, 7.143], [1.471, 7.997, 8.788], [6.199, 8.6, 7.415], [1.042, 6.544, 6.264], [1.518, 5.007, 5.98], [0.704, 3.779, 6.7], [9.796, 8.992, 20.326], [6.414, 2.314, 18.819], [6.275, 6.509, 22.702], [9.775, 3.986, 22.512], [6.216, 3.753, 20.353], [8.024, 5.393, 22.994], [8.02, 9.272, 24.448], [8.025, 10.358, 20.898], [6.274, 3.984, 22.511], [7.953, 5.141, 20.799], [2.774, 6.508, 22.704], [1.032, 7.907, 20.351], [4.524, 5.394, 22.994], [1.023, 0.146, 22.98], [8.027, 6.834, 24.514], [8.002, 2.637, 20.774], [9.773, 1.265, 22.694], [4.571, 0.04, 17.201], [6.157, 7.727, 18.78], [1.003, 2.562, 20.682], [4.529, 5.109, 20.897], [4.522, 9.273, 24.452], [4.524, 6.833, 24.518], [0.993, 5.117, 20.79], [6.271, 9.237, 22.499], [4.522, 4.02, 24.464], [9.774, 6.511, 22.692], [4.522, 1.578, 24.509], [9.774, 9.24, 22.497], [6.275, 7.983, 24.085], [4.55, 6.464, 19.312], [2.764, 0.145, 19.045], [2.774, 9.234, 22.498], [7.933, 6.366, 19.008], [9.753, 3.844, 20.37], [5.738, 4.55, 15.76], [3.784, 2.705, 16.715], [1.023, 5.394, 22.993], [9.774, 7.981, 24.08], [1.025, 4.02, 24.465], [1.023, 1.577, 24.511], [4.687, 10.403, 20.721], [2.774, 7.983, 24.085], [2.773, 1.26, 22.693], [8.833, 4.617, 15.456], [4.797, 1.024, 18.94], [9.774, 2.727, 24.092], [6.274, 2.726, 24.091], [7.49, 0.023, 15.951], [0.881, 1.194, 19.163], [8.023, 4.019, 24.467], [9.621, 5.234, 18.874], [2.772, 3.984, 22.509], [2.911, 5.777, 15.341], [6.191, 5.188, 18.914], [4.522, 0.144, 22.979], [1.019, 6.832, 24.515], [6.273, 1.261, 22.696], [8.081, 1.239, 19.353], [2.647, 3.836, 20.315], [8.023, 1.578, 24.513], [2.77, 9.067, 20.37], [0.979, 10.369, 20.84], [2.943, 5.306, 18.884], [8.074, 7.8, 20.512], [1.022, 9.272, 24.451], [2.83, 9.496, 17.014], [8.024, 0.147, 22.979], [6.542, 10.278, 18.846], [4.515, 7.846, 20.785], [6.322, 8.97, 20.441], [2.774, 2.726, 24.089], [2.113, 9.104, 15.148], [9.193, 0.259, 15.016], [9.67, 2.424, 18.842], [4.332, 8.2, 16.06], [4.612, 5.092, 13.144], [1.898, 2.943, 18.458], [1.313, 6.97, 13.576], [7.288, 5.739, 15.028], [10.455, 8.071, 12.186], [3.944, 4.011, 14.971], [3.19, 7.642, 14.278], [9.704, 10.457, 18.937], [4.13, 6.074, 10.79], [0.289, 6.613, 16.58], [9.344, 7.86, 18.363], [1.069, 6.392, 18.772], [4.316, 2.656, 20.158], [1.613, 0.989, 16.938], [3.22, 8.014, 18.598], [0.4, 5.291, 14.85], [0.981, 8.846, 17.627], [6.219, 9.007, 16.901]]}, "structure_after_r2SCAN": {"cell_angstrom": [10.5, 10.5, 30.0], "elements": "O O Si O Si O O O O O Si Si O O O O O O O Si O O Si O O O O O Si O O O O Si O Si O Si O O Si O O O Si O O O Si O Si Si Si Si Si O O O O O O O O O Si Si Si Si O Si O Si Hf O O O Hf Hf O O O O O O Hf Hf O O O O O O O O O O O O O O O Hf Hf O O Hf Hf O O Hf Hf O O O Hf O O Hf Hf Hf O Hf O O O O O Hf O O Hf Hf O Hf O O O O Hf Hf O O Hf Hf O Po O O O O O Po Dy Po Po O O O O Dy O O O Dy O Dy", "tags": "0001001101111000001110110011010100000101011001001011111111001111100000001122122121212221211112212222221121111222212211221121211222112111121211121111111111111111111111", "positions_angstrom": [[3.497, 2.172, 6.58], [4.709, 10.22, 8.907], [0.591, 2.062, 8.942], [7.405, 2.552, 9.548], [2.102, 1.363, 6.59], [1.678, 7.81, 5.482], [0.77, 2.243, 10.508], [3.866, 10.254, 12.723], [9.574, 1.588, 8.598], [8.412, 0.553, 10.928], [6.945, 3.998, 10.045], [9.58, 5.096, 11.636], [1.294, 3.588, 15.288], [1.025, 2.388, 5.925], [9.637, 4.157, 6.673], [4.038, 8.484, 6.134], [7.383, 0.137, 8.549], [5.687, 0.768, 6.74], [4.806, 8.548, 10.974], [1.674, 2.64, 16.529], [10.333, 6.007, 10.496], [10.448, 8.305, 9.215], [4.481, 1.027, 9.824], [8.218, 4.513, 10.941], [1.365, 6.654, 7.863], [8.922, 6.267, 8.294], [8.511, 7.776, 10.721], [2.353, 7.848, 10.132], [2.509, 8.99, 6.24], [7.876, 1.205, 13.562], [2.26, 10.498, 5.715], [3.052, 0.948, 10.543], [4.19, 7.248, 8.511], [8.236, 1.189, 9.417], [9.948, 6.637, 5.948], [6.011, 10.142, 7.882], [7.526, 5.428, 6.254], [3.94, 7.482, 10.098], [5.747, 3.474, 6.655], [8.446, 8.951, 15.566], [4.978, 2.168, 7.195], [9.256, 5.987, 12.926], [0.255, 4.014, 12.235], [4.911, 2.234, 8.838], [9.001, 5.64, 6.802], [9.181, 9.66, 13.104], [5.216, 6.1, 6.615], [1.629, 1.094, 8.139], [1.484, 3.02, 11.729], [0.963, 3.523, 8.302], [4.286, 4.678, 11.562], [9.384, 7.088, 9.608], [5.205, 9.885, 11.835], [2.475, 0.376, 12.0], [9.524, 8.238, 16.572], [5.591, 3.916, 10.951], [2.862, 3.853, 11.449], [1.946, 1.79, 12.722], [6.573, 4.87, 8.708], [2.074, 9.091, 7.793], [7.034, 6.766, 16.406], [5.542, 0.764, 11.018], [6.601, 9.652, 12.595], [1.375, 9.768, 11.854], [8.009, 0.032, 12.429], [6.244, 4.941, 7.101], [4.938, 7.596, 7.143], [1.471, 7.997, 8.788], [6.199, 8.6, 7.415], [1.042, 6.544, 6.264], [1.518, 5.007, 5.98], [0.704, 3.779, 6.7], [9.124, 9.157, 19.912], [5.729, 2.488, 18.334], [5.609, 6.668, 22.229], [9.109, 4.145, 22.039], [5.56, 3.883, 19.885], [7.358, 5.553, 22.521], [7.354, 9.432, 23.975], [7.363, 10.54, 20.387], [5.609, 4.144, 22.037], [7.284, 5.281, 20.35], [2.108, 6.668, 22.23], [0.39, 8.1, 19.888], [3.858, 5.554, 22.521], [0.357, 0.305, 22.507], [7.362, 6.993, 24.041], [7.356, 2.78, 20.192], [9.108, 1.425, 22.221], [4.006, 0.092, 16.675], [5.542, 7.901, 18.277], [0.346, 2.705, 20.23], [3.858, 5.276, 20.41], [3.856, 9.433, 23.978], [3.858, 6.992, 24.044], [0.346, 5.27, 20.324], [5.605, 9.396, 22.025], [3.856, 4.179, 23.99], [9.108, 6.671, 22.219], [3.856, 1.737, 24.035], [9.108, 9.399, 22.023], [5.609, 8.143, 23.611], [3.899, 6.608, 18.802], [2.121, 0.256, 18.503], [2.108, 9.394, 22.024], [7.293, 6.49, 18.614], [9.096, 3.928, 19.906], [5.616, 4.326, 15.632], [3.318, 2.668, 16.618], [0.357, 5.553, 22.52], [9.108, 8.141, 23.606], [0.359, 4.179, 23.992], [0.358, 1.737, 24.038], [3.98, 10.561, 20.252], [2.108, 8.142, 23.612], [2.107, 1.42, 22.219], [8.624, 4.436, 15.223], [4.125, 1.236, 18.392], [9.108, 2.887, 23.619], [5.608, 2.886, 23.617], [7.301, 0.742, 16.401], [0.241, 1.335, 18.716], [7.357, 4.179, 23.993], [8.972, 5.336, 18.443], [2.106, 4.144, 22.036], [2.812, 5.786, 15.18], [5.535, 5.344, 18.468], [3.856, 0.304, 22.505], [0.353, 6.992, 24.041], [5.608, 1.42, 22.223], [7.426, 1.368, 18.714], [2.014, 3.993, 19.875], [7.358, 1.737, 24.039], [2.134, 9.247, 19.916], [0.363, 10.54, 20.373], [2.294, 5.448, 18.402], [7.399, 7.971, 20.071], [0.356, 9.432, 23.977], [2.277, 9.543, 16.585], [7.358, 0.307, 22.506], [5.823, 10.443, 18.409], [3.846, 7.998, 20.255], [5.647, 9.146, 19.982], [2.108, 2.886, 23.615], [1.805, 9.015, 14.678], [8.904, 0.488, 15.227], [9.072, 2.545, 18.323], [4.024, 8.204, 15.738], [4.597, 5.025, 13.1], [1.256, 3.108, 18.03], [1.233, 6.816, 13.277], [7.079, 5.55, 14.825], [10.404, 8.182, 12.122], [3.779, 3.991, 14.85], [3.043, 7.573, 14.006], [9.096, 10.571, 18.479], [4.124, 6.06, 10.782], [-0.314, 6.813, 16.153], [8.835, 7.954, 18.035], [0.386, 6.506, 18.44], [3.658, 2.799, 19.713], [0.984, 1.178, 16.45], [2.461, 8.128, 18.092], [0.148, 5.35, 14.628], [0.241, 9.233, 16.879], [5.812, 9.239, 16.523]]}, "notes_on_the_results": {"known_limit": "Where our DFT code holds a lanthanide's 4f shell in the core, it uses pslibrary's PAW files with an added f projector. That projector was set by agreement with VASP, so a repeat in VASP isn't wholly independent. "}, "run_times": ["melt and quench of 2 cells with the learned potential PET-MAD, 64 runs (166 atoms): 2,064 to 7,037 s each on 4 vCPUs (AMD EPYC, Intel Xeon).", "r²SCAN relaxation in our DFT code, 128 runs (166 atoms): 518 to 2,985 s each on 16 vCPUs (AMD EPYC, Intel Xeon).", "HSE06 single point in our DFT code, 4 runs (166 atoms): 875 to 1,582 s each on 16 vCPUs (AMD EPYC, Intel Xeon)."]}